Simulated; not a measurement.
{"formula": "EuCrGeO5", "space_group": "Pbam", "property": "altermagnetism and spin splitting", "method": {"name": "r²SCAN+U (U = 1 eV on Cr)", "program": "dft", "known_error": "Its classing of a given order agreed with a second analysis for all 137 antiferromagnets in our tests, so it is as sure as the calculated order and structure."}, "notes": ["These values belong to the calculated collinear order, which may well not be the real one, and another order would have others.", "In the calculated order, Cr spins are opposed in all of the Cr–Cr pairs at 2.82 Å and in none at 2.93 Å. In the calculated order, Eu spins are parallel out to 4.51 Å, and opposed in all of the Eu–Eu pairs at 5.75 Å and in none at 5.98 Å. The real crystal's pattern can be another.", "The remaining notes are on the crystal's structure and ground state.", "r²SCAN puts Eu's filled 4f levels too high, which narrows the gap of a compound of divalent Eu or closes it, and its volume can be 5% too small. It also binds trivalent Eu too weakly, by about 0.6 eV for each Eu atom beyond its usual error, in our test against measurement.", "Beside the open 4f shell of trivalent Ce, Eu or Yb, the gap in r²SCAN+U usually opens at the 4f levels, and was 4 to 8 times too narrow in our tests on five oxides.", "r²SCAN+U can choose the wrong magnetic order, or give one to a crystal that really has none."], "caution": "The crystal's structure or ground state is in some doubt; see the notes after the results.", "structure": {"cell": {"a": 7.465, "b": 8.489, "c": 5.753}, "sites": [["Eu", "4g", 0.1477, 0.3272, 0], ["Cr", "4e", 0, 0, 0.255], ["Ge", "4h", 0.1123, 0.6429, 0.5], ["O", "4f", 0, 0.5, 0.2914], ["O", "4g", 0.1591, 0.0552, 0], ["O", "4h", 0.1643, 0.0736, 0.5], ["O", "8i", 0.1031, 0.7843, 0.2594]], "relaxed_in": "r²SCAN+U (U = 1 eV on Cr)", "starting_structure": "a measured one from the Crystallography Open Database"}, "values": {"is_altermagnet": false, "largest_spin_moment_within_a_sphere_μB": 6.08, "best_other_order_less_best_altermagnet_meV_per_magnetic_atom": -13}, "ground_state": {"method": "r²SCAN+U", "program": "dft", "energy_above_hull_meV_per_atom": 0, "magnetic_order": "antiferromagnetic"}, "notes_on_the_results": {"notes": ["It isn't an altermagnet, since a translation takes one spin's atoms to the other's, which makes the two spins' bands the same at every k-point. Of the orders that were searched, the best altermagnet lies 13 meV per Eu or Cr atom higher. That compares the best order of each sort on the structure and k-points of the search's rougher runs, and so leaves out what each gains by relaxing.", "The remaining notes are on the crystal's structure and ground state.", "Its Eu has a moment of about 6 μB, which marks it as trivalent, or nearly so. The real trivalent ion has no moment in its ground state, since its orbital moment, which is left out here, cancels its spin. r²SCAN+U also puts its one empty majority-spin 4f level at or just above the Fermi level, which closes any real gap or makes it far too narrow."]}}